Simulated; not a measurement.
{"material": "amorphous Sb₂₇Ge₅S₅₀Se₁₈", "nominal_atomic_percent": {"Ge": 5.0, "S": 50.0, "Sb": 27.0, "Se": 18.0}, "how_its_cells_were_made": "A learned potential (a NEP) cooled 6 melts of about 100 atoms (starting temperature 1200 K) at 0.7 K/ps, under 0.3 GPa, and another, PET-MAD, annealed them. VASP, in r²SCAN+rVV10 without spin, then relaxed each glass's atoms and volume at 0 K. The melts were cooled under a load, which was chosen to bring six trial glasses near their measured densities. So fast a quench leaves more disorder than a real glass has, and the composition may really crystallise or unmix.", "cell": "Number 4 of 6. One cell's values scatter about the glass's.", "atoms_in_the_cell": {"Ge": 5, "S": 51, "Sb": 28, "Se": 18}, "structure": {"method": "A learned potential's quench, last relaxed in r²SCAN+rVV10 by our DFT code.", "cubic_cell_side_angstrom": 14.168, "positions_angstrom": {"Ge": [[2.34, 6.9, 10.4], [2.7, 6.03, 3.87], [4.11, 2.75, 4.61], [0.05, 9.36, 8.77], [3.16, 10.18, 9.81]], "S": [[12.57, 8.98, 7.32], [9.64, 0.64, 12.53], [14.0, 1.01, 13.87], [12.32, 0.51, 10.36], [4.94, 8.25, 13.02], [4.5, 13.32, 10.01], [0.85, 2.16, 8.49], [2.64, 8.08, 4.76], [13.8, 6.55, 1.12], [5.11, 2.58, 10.16], [4.16, 4.93, 5.16], [2.11, 12.76, 0.16], [13.72, 8.75, 3.58], [0.63, 7.23, 9.03], [4.49, 13.81, 12.01], [8.96, 2.58, 9.64], [11.84, 6.92, 10.88], [11.36, 6.28, 5.3], [4.61, 13.27, 3.45], [8.34, 4.15, 5.69], [6.85, 5.77, 0.63], [1.8, 10.61, 8.07], [9.27, 9.15, 6.16], [5.01, 12.24, 6.62], [2.55, 9.37, 1.17], [5.05, 2.72, 2.56], [5.07, 11.34, 9.86], [2.19, 1.52, 4.61], [0.66, 4.83, 6.17], [8.72, 6.8, 3.45], [13.05, 10.41, 10.33], [2.86, 4.82, 9.99], [13.46, 12.31, 1.91], [0.65, 5.15, 4.13], [8.94, 3.38, 2.12], [10.32, 0.15, 1.66], [10.75, 2.31, 12.88], [6.48, 5.73, 10.4], [13.78, 4.05, 12.05], [4.08, 8.15, 9.79], [11.55, 11.29, 4.41], [2.91, 2.33, 13.19], [10.4, 11.66, 11.41], [11.99, 6.15, 1.91], [11.66, 9.53, 0.58], [13.26, 13.71, 6.66], [7.26, 3.1, 12.98], [10.01, 1.07, 5.01], [6.55, 7.05, 6.64], [7.88, 11.8, 3.66], [8.71, 11.21, 0.37]], "Sb": [[11.4, 9.12, 3.06], [0.09, 13.98, 8.78], [7.5, 1.4, 11.27], [6.51, 13.56, 5.12], [7.34, 9.3, 7.69], [9.5, 8.4, 0.3], [8.12, 11.07, 12.15], [5.3, 4.25, 12.04], [12.13, 5.78, 7.57], [14.03, 2.35, 6.26], [6.6, 11.76, 1.64], [7.24, 4.88, 3.15], [10.94, 9.88, 9.1], [5.1, 4.64, 8.73], [5.06, 7.28, 1.0], [4.44, 0.59, 1.52], [13.81, 10.7, 5.1], [11.89, 0.21, 3.54], [13.36, 6.28, 12.84], [3.55, 9.91, 3.38], [1.89, 0.22, 12.38], [8.4, 1.06, 2.87], [11.18, 3.13, 10.59], [10.11, 13.68, 9.94], [0.79, 3.17, 14.16], [3.83, 10.62, 13.6], [8.87, 6.69, 5.96], [10.56, 3.64, 4.73]], "Se": [[1.94, 10.67, 11.74], [11.56, 3.14, 7.17], [5.16, 1.72, 6.37], [8.8, 8.59, 11.97], [3.02, 5.78, 1.53], [5.34, 10.11, 6.2], [13.07, 2.6, 3.0], [9.7, 6.28, 8.43], [1.63, 7.22, 12.65], [10.66, 5.88, 14.03], [0.14, 11.72, 14.14], [10.53, 12.13, 7.65], [0.94, 12.22, 3.35], [10.18, 5.67, 11.5], [8.15, 12.14, 7.79], [5.86, 8.65, 2.96], [1.02, 1.46, 2.7], [6.83, 0.06, 0.56]]}}, "density": {"method": "The volume that VASP's r²SCAN+rVV10 gave after the learned potential's quench.", "known_error": "It was about 4% under the measured density in 32 chalcogenide glasses and films.", "g_per_cm3": 3.99}, "thermal_conductivity": {"method": "Calculated by the harmonic theory of Allen and Feldman, in r²SCAN+rVV10 without spin, by our plane-wave PAW DFT code. That relaxed the cell's atoms again at its volume, to 0.003 eV/Å, and found its force constants by perturbation theory, at 300 eV and Γ. They were interpolated to 4×4×4 wavevectors, with the long-ranged forces of the Born charges. A mode's diffusivity sums its couplings to the others by the heat flux, and we gave that sum's delta function a Gaussian's standard deviation of 0.47 meV, which is four spacings of the lower half of the modes. The modes have Bose–Einstein statistics, and the structure is frozen at every temperature. Anharmonicity, the long free paths of sound waves, any electrons' heat and a film's interfaces are left out.", "known_error": "It usually reads low, and it failed its check on changes. For about 35 chalcogenide glasses and films at room temperature, it gave a median of about 0.75 of the measured value, and 0.6 to 1.15 for eight in ten. Most bulk selenides read about 0.7, as did Ge₂Sb₂Te₅, the best-measured film, while one laboratory's films and two Te-rich glasses mostly read high. It followed the changes among bulk Ge–Ga–Se glasses, but among like tellurides it did worse than assuming none. Other temperatures are unchecked, and many such glasses soften or crystallise below 600 K.", "at_300_k_w_per_m_k": 0.176, "along_x_y_and_z_at_300_k_w_per_m_k": [0.179, 0.209, 0.141], "by_temperature_w_per_m_k": {"100 K": 0.153, "150 K": 0.166, "200 K": 0.171, "250 K": 0.175, "300 K": 0.176, "400 K": 0.178, "500 K": 0.179, "600 K": 0.18}}, "run_times": ["r²SCAN+rVV10 relaxation, perturbation theory with a field and Allen–Feldman sums in our DFT code (102 atoms): 800 s on 16 vCPUs (AMD EPYC)."]}